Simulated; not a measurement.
{"material": "amorphous La₃₉Si₃₆Al₂₅ oxide", "nominal_atomic_percent": {"Al": 9.33, "La": 14.55, "O": 62.69, "Si": 13.43}, "how_its_cells_were_made": "The learned potential PET-MAD-S 1.6 cooled 6 melts of about 100 atoms (starting temperature 3700 to 4300 K) at 81 to 94 K/ps, with its pressure corrected to DFT's, to 45% of their starting temperature, and then to 300 K in a few ps. VASP, in r²SCAN+rVV10 without spin, then relaxed each glass's atoms and volume at 0 K. Springs kept the hot anions from pairing. So fast a quench leaves more disorder than a real glass has, and the composition may really crystallise or unmix.", "cell": "Number 3 of 6. One cell's values scatter about the glass's.", "atoms_in_the_cell": {"Al": 9, "La": 15, "O": 62, "Si": 13}, "structure": {"method": "A learned potential's quench, last relaxed in r²SCAN+rVV10 by our DFT code.", "cubic_cell_side_angstrom": 11.034, "positions_angstrom": {"Al": [[9.45, 2.57, 8.26], [5.69, 1.63, 5.85], [8.22, 0.15, 10.52], [6.53, 8.59, 7.19], [9.91, 0.97, 1.65], [1.3, 3.14, 10.48], [3.88, 9.16, 7.32], [9.98, 9.19, 10.38], [8.04, 0.28, 7.51]], "La": [[9.79, 8.21, 6.51], [10.75, 4.35, 5.37], [5.9, 9.08, 10.46], [10.81, 5.61, 8.83], [6.1, 2.32, 9.16], [1.77, 5.58, 1.5], [6.46, 1.88, 2.4], [7.1, 6.64, 4.31], [2.25, 1.05, 8.11], [1.97, 2.2, 3.27], [2.43, 6.67, 5.2], [5.8, 5.29, 0.75], [1.45, 9.59, 2.04], [3.56, 5.97, 8.73], [4.94, 9.73, 3.93]], "O": [[9.77, 10.93, 0.26], [6.18, 4.31, 2.98], [2.43, 9.68, 8.66], [5.56, 7.46, 2.36], [7.92, 3.2, 7.54], [4.71, 5.93, 4.54], [9.05, 2.5, 1.27], [0.05, 4.01, 0.47], [2.89, 7.53, 2.72], [0.3, 6.31, 6.67], [3.84, 1.49, 9.98], [8.48, 4.71, 5.25], [9.41, 10.56, 5.01], [9.9, 9.28, 2.85], [4.01, 6.87, 0.29], [8.5, 6.03, 8.46], [5.27, 3.03, 0.38], [3.16, 10.41, 6.27], [9.84, 7.4, 10.81], [7.99, 9.63, 7.43], [5.55, 0.78, 4.33], [0.81, 9.31, 10.85], [1.29, 8.8, 4.99], [6.46, 5.15, 6.83], [8.37, 1.11, 9.06], [6.69, 0.59, 0.15], [0.69, 0.07, 6.07], [1.98, 4.53, 9.68], [1.32, 4.62, 3.58], [0.76, 1.83, 9.51], [3.21, 7.55, 7.15], [9.74, 7.07, 4.39], [8.63, 5.07, 0.65], [10.78, 8.94, 8.71], [8.55, 0.47, 2.72], [2.46, 2.85, 0.76], [0.51, 0.8, 2.13], [7.13, 7.08, 0.0], [3.08, 4.77, 6.67], [4.14, 1.28, 1.86], [7.35, 9.32, 3.76], [10.66, 3.62, 7.55], [7.64, 7.55, 6.19], [3.83, 4.79, 2.24], [8.19, 9.47, 10.15], [1.64, 7.2, 9.48], [9.53, 1.15, 6.93], [6.46, 0.87, 7.17], [10.59, 1.99, 4.55], [9.24, 3.45, 9.8], [4.04, 9.35, 1.33], [6.08, 4.82, 9.35], [2.03, 2.46, 5.82], [8.65, 7.1, 2.12], [4.39, 2.39, 6.89], [4.02, 3.4, 4.48], [5.23, 9.58, 8.38], [6.65, 2.93, 5.26], [5.23, 8.81, 5.96], [2.43, 10.87, 3.89], [0.33, 7.32, 2.21], [6.08, 7.24, 8.39]], "Si": [[9.98, 7.62, 2.93], [4.69, 4.64, 3.6], [8.69, 10.15, 3.59], [1.29, 8.77, 9.36], [10.33, 0.8, 5.55], [9.49, 3.72, 0.31], [8.59, 6.73, 0.51], [3.36, 3.34, 6.02], [1.87, 10.26, 5.29], [3.9, 2.08, 0.47], [4.13, 7.76, 1.69], [6.92, 5.83, 8.29], [7.43, 3.97, 6.21]]}}, "density": {"method": "The volume that VASP's r²SCAN+rVV10 gave after the learned potential's quench.", "known_error": "It was 4% from the measured density (root mean square) in 45 oxide glasses and dense films.", "g_per_cm3": 4.55}, "thermal_conductivity": {"method": "Calculated by the harmonic theory of Allen and Feldman, in r²SCAN+rVV10 without spin, by our plane-wave PAW DFT code. That relaxed the cell's atoms again at its volume, to 0.003 eV/Å, and found its force constants by perturbation theory, at 500 eV and Γ. They were interpolated to 4×4×4 wavevectors, with the long-ranged forces of the Born charges. A mode's diffusivity sums its couplings to the others by the heat flux, and we gave that sum's delta function a Gaussian's standard deviation of 1.2 meV, which is four spacings of the lower half of the modes. The modes have Bose–Einstein statistics, and the structure is frozen at every temperature. Anharmonicity, the long free paths of sound waves, any electrons' heat and a film's interfaces are left out.", "known_error": "It usually reads low, and it failed its check on films. For about 55 bulk oxide glasses at room temperature, it gave a median 0.8 of the measured value, and 0.65 to 1.1 for eight in ten. About a quarter of those were measured as diffusivities, which we multiplied by our own heat capacities. For 19 oxide and nitride films the median was 0.8 too, but that range was 0.5 to 1.6, and it predicted the changes between one laboratory's films no better than assuming none. In–Zn and In–Ga–Zn oxides read 0.45 to 0.75, and no oxide of Hf or Zr could be checked. Other temperatures are nearly unchecked, and the cold values can be much lower still, as Si₃N₄'s was at 100 K.", "at_300_k_w_per_m_k": 0.768, "along_x_y_and_z_at_300_k_w_per_m_k": [0.787, 0.782, 0.735], "by_temperature_w_per_m_k": {"100 K": 0.411, "150 K": 0.554, "200 K": 0.652, "250 K": 0.72, "300 K": 0.768, "400 K": 0.83, "500 K": 0.866, "600 K": 0.889}}, "dielectric_response": {"method": "Perturbation theory in r²SCAN+rVV10 by our DFT code, on a shifted 2×2×2 mesh, with the ions' part from the harmonic modes at Γ. One soft mode can dominate that part in a cell.", "known_error": "These weren't themselves checked against measurements. In 356 oxide cells both constants were a median 2% above those of a method in VASP, whose static constant erred by about 25% against measured oxides. That one was 1.6 to 1.8 times too high for five of nine films with much La or Zr, and only 0.4 to 0.6 of the four highest measured constants, those of Nb₂O₅, SrTa₂O₆, LaLuO₃ and a bismuth borate.", "electronic_dielectric_constant": 3.29, "static_dielectric_constant": 15.0, "mean_born_charges_e": {"Al": 2.81, "La": 4.0, "O": -2.04, "Si": 3.17}}, "run_times": ["r²SCAN+rVV10 relaxation, perturbation theory with a field and Allen–Feldman sums in our DFT code (99 atoms): 479 s on 16 vCPUs (AMD EPYC)."]}